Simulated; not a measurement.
{"formula": "Ga2AlN3", "space_group": "Imm2", "property": "refractive index and optical absorption", "method": {"name": "r²SCAN by independent particles, moved to HSE06's gap, without excitons, local fields, phonons or spin–orbit coupling", "program": "dft", "known_error": "In our tests on 54 crystals with direct gaps over 1.2 eV, it missed the refractive index measured below the gap by 3% on average, while Abbe numbers were about a quarter too high, and absorption near the edge was often only half the measured."}, "notes": ["The onsets share the error of HSE06's gap. In our tests on 150 semiconductors to which it gave 1 to 4 eV, HSE06 missed the measured gap by 0.3 eV on average, and was up to about 1 eV too narrow in ionic ones.", "The remaining notes are on the crystal's structure and ground state.", "The gap in r²SCAN is typically 20 to 30% too narrow, by our tests."], "values": {"refractive_index_at_long_wavelengths": 2.15, "electronic_permittivity": 4.64, "refractive_index_at_589_nm": 2.21, "refractive_index_at_589_nm_by_polarisation": {"along a": 2.2, "along b": 2.21, "along c": 2.21}, "birefringence_at_long_wavelengths": 0.004, "birefringence_at_589_nm": 0.003, "abbe_number": 30, "onset_of_direct_absorption_at_1_per_μm_eV": 3.81, "onset_above_band_gap_eV": 0.04, "onset_of_direct_absorption_at_10_per_μm_eV": 4.67, "direct_absorption_at_589_nm_per_μm": 0, "efficiency_of_an_ideal_solar_cell_0.5_μm_thick_by_direct_absorption_percent": 0.3}, "structure": {"cell": {"a": 3.151, "b": 9.452, "c": 4.451}, "sites": [["Ga", "4d", 0, 0.3341, 0], ["Al", "2a", 0, 0, 0.0011], ["N", "2b", 0, 0.5, 0.7377], ["N", "4d", 0, 0.1627, 0.7565]], "relaxed_in": "r²SCAN", "starting_structure": "a calculated one from the Alexandria database"}, "ground_state": {"method": "r²SCAN", "program": "dft", "energy_above_hull_meV_per_atom": 13, "magnetic_order": "none"}, "notes_on_the_results": {"notes": ["Every transition is moved up by 0.81 eV, which makes the least direct gap 3.77 eV, as in HSE06. That is also its band gap.", "The transition across r²SCAN's least direct gap, at Γ, is allowed: its Kane energy 2|p|²/m is 3.9 eV, as a mean over polarisations (12 along a, 0.00 along b and 0.00 along c). Another strong transition lies only 0.06 eV higher, and isn't counted.", "Some polarisation reaches 1 per μm at 3.78 eV, and at 3.86 eV all of them do, a spread of 0.09 eV. By axis, it is first reached at 3.78 eV along a, 3.82 eV along b and 3.86 eV along c.", "Up to 11 eV, the mean ε₂, smoothed, has a peak of 8.4 at 8.2 eV."]}, "run_times": {"this_property": ["HSE06 single point (6 atoms, 135 k-points): 11 s on 16 vCPUs (AMD EPYC).", "r²SCAN single point with independent-particle optics, 2 runs (6 atoms, 243 k-points): 4 s (1 k-point for the optics, 10 empty bands) and 29 s (17 empty bands) on 4 vCPUs (AMD EPYC).", "Together these used 5.1 vCPU-minutes."]}}